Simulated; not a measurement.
{"material": "amorphous Mg₂Sc₂O₅ on GaN", "family": "amorphous insulators on GaN and silicon carbide", "design": {"channel": "GaN", "host": "Sc", "guest": "Mg", "share": 0.5, "nitrogen": 0}, "what": "one cell of amorphous Mg₂Sc₂O₅", "formula": "Mg26Sc26O65", "method": "Quenched from the melt with the learned potential PET-MAD, which also gave the vibrations, and relaxed with its cell in r²SCAN (our DFT code). The gap with vibrations is from one snapshot, so its difference from the gap at rest is noisy. A gap is at Γ. It passes over one filled level for every 20 anions, and up to as many empty ones that are spread over fewer than ten atoms. The optical permittivity is from r²SCAN in VASP.", "check_against_measurements": {"summary": "Barriers for holes were compared with 18 photoemission values from three groups, mostly of simple oxides on GaN. A change of insulator within one group's values was 0.63 eV off, against 1.03 eV for predicting no change, but among the metal oxides alone it was hardly better than predicting no change. Barriers for electrons failed the same check (1.6 eV off, no better than no change), and oxynitrides, the interface's own dipole and the other properties are unchecked.", "properties": {"barrier for holes": {"bar": "missed, with an error in a change of 0.63 eV, where 0.5 was allowed and predicting no change gives 1.03", "least_change_taken_as_resolved": "0.65 eV"}}, "failed": {"barrier for electrons": "an error in a change of 1.63 eV, against a bar of 0.50 and 1.60 for predicting no change"}}, "known_limit": "Against 12 measured cases on GaN and SiC, ten of this method's conduction edges were within about 0.8 eV, as often high as low. MgO's was about 3 eV too low, and that of an oxide of Al and Ti 1.5 eV too high. So a change in the barrier for electrons between insulators was no better than predicting none.", "caveats": ["By our own rule, a cell is partly crystallised if its cations' strongest Bragg peak is over half a perfect crystal's. Glassy ones have 0.15 to 0.4 of it, and some lie between.", "The hybrid's gaps of these glasses can miss those of real films by about 2 eV either way. Silica's is 9.9 eV against a measured 8.9 (Afanas'ev and Stesmans, 2000), and MgO's barriers on GaN are 2.3 eV for holes and 0.1 for electrons, against a measured 1.2 and 2.8 (Supardan and colleagues, 2019)."], "quench_ps": 14.7, "partly_crystallised": true, "density_g_cm3": 3.328, "optical_permittivity_zz": 3.548, "gap_ev": {"r2scan": 4.068, "hse06": 5.065, "dielectric_dependent_pbe0": 6.093, "dielectric_dependent_pbe0_with_vibrations": 5.63}, "cations": {"Mg": {"anions_around": 4.615, "median_bond_angstrom": 2.022}, "Sc": {"anions_around": 5.846, "median_bond_angstrom": 2.105}}, "largest_force_left_ev_angstrom": 0.023, "structure_from_learned_potential": {"lattice_angstrom": [[11.265, 0.0, 0.0], [0.0, 11.265, 0.0], [0.0, 0.0, 11.265]], "sites_fractional": [["O", 0.4453, 0.2008, 0.1903], ["Mg", 0.5869, 0.7516, 0.7902], ["O", 0.5087, 0.7993, 0.1656], ["O", 0.8811, 0.0323, 0.2878], ["Mg", 0.907, 0.7545, 0.1611], ["O", 0.2571, 0.2977, 0.9835], ["Mg", 0.2622, 0.548, 0.3977], ["Sc", 0.5714, 0.2012, 0.7637], ["O", 0.821, 0.6147, 0.2402], ["Mg", 0.7442, 0.0096, 0.175], ["Sc", 0.1854, 0.8715, 0.0143], ["O", 0.2527, 0.0824, 0.7782], ["O", 0.5786, 0.5773, 0.8774], ["Sc", 0.7171, 0.0143, 0.8914], ["O", 0.5989, 0.5387, 0.181], ["O", 0.6893, 0.2037, 0.9187], ["O", 0.7641, 0.8443, 0.2239], ["O", 0.9517, 0.2358, 0.175], ["Sc", 0.358, 0.364, 0.1263], ["Mg", 0.968, 0.3156, 0.7682], ["O", 0.9983, 0.1359, 0.7186], ["O", 0.3596, 0.7819, 0.9524], ["O", 0.1395, 0.3533, 0.7229], ["O", 0.2032, 0.658, 0.6499], ["O", 0.8587, 0.3986, 0.3679], ["Mg", 0.2769, 0.3119, 0.3662], ["Sc", 0.8829, 0.5568, 0.6644], ["Sc", 0.9179, 0.5085, 0.9837], ["Mg", 0.4944, 0.8718, 0.3393], ["Mg", 0.4155, 0.9911, 0.7724], ["O", 0.7856, 0.4172, 0.06], ["Sc", 0.8504, 0.1522, 0.595], ["O", 0.3768, 0.5109, 0.5295], ["Mg", 0.18, 0.4164, 0.8851], ["Sc", 0.825, 0.2375, 0.0413], ["O", 0.2133, 0.0741, 0.5451], ["O", 0.9949, 0.5618, 0.5202], ["Mg", 0.0834, 0.7188, 0.5369], ["O", 0.5741, 0.0312, 0.3889], ["Sc", 0.2347, 0.4857, 0.6374], ["O", 0.2274, 0.744, 0.1575], ["O", 0.2404, 0.7169, 0.4272], ["O", 0.4896, 0.083, 0.6425], ["Sc", 0.5532, 0.1895, 0.0427], ["O", 0.9378, 0.7153, 0.7237], ["Sc", 0.9923, 0.0629, 0.8906], ["O", 0.7032, 0.2063, 0.1995], ["Mg", 0.2849, 0.132, 0.9388], ["O", 0.7163, 0.5404, 0.6011], ["Mg", 0.7584, 0.4545, 0.2325], ["Mg", 0.5098, 0.5215, 0.333], ["O", 0.4678, 0.8789, 0.5174], ["O", 0.0051, 0.7664, 0.325], ["O", 0.88, 0.3489, 0.6169], ["O", 0.8181, 0.9893, 0.5257], ["Sc", 0.3851, 0.0484, 0.4891], ["Mg", 0.0709, 0.0413, 0.4442], ["O", 0.5633, 0.6898, 0.3824], ["O", 0.4065, 0.2239, 0.4408], ["O", 0.8541, 0.0554, 0.0236], ["O", 0.1738, 0.4075, 0.4662], ["O", 0.3249, 0.9963, 0.0584], ["Mg", 0.4282, 0.4889, 0.9137], ["Sc", 0.5746, 0.204, 0.3401], ["O", 0.317, 0.8502, 0.7071], ["O", 0.9259, 0.4787, 0.8155], ["O", 0.1015, 0.912, 0.8501], ["Sc", 0.4813, 0.91, 0.0233], ["Sc", 0.8558, 0.2023, 0.3249], ["O", 0.5044, 0.3646, 0.0111], ["Mg", 0.9017, 0.6317, 0.3879], ["Mg", 0.168, 0.1904, 0.6724], ["Mg", 0.855, 0.8833, 0.3774], ["O", 0.8789, 0.6762, 0.0016], ["O", 0.3421, 0.9611, 0.3286], ["O", 0.4618, 0.1281, 0.8943], ["Sc", 0.8595, 0.8548, 0.6399], ["O", 0.2165, 0.2542, 0.2173], ["O", 0.9848, 0.1938, 0.4605], ["Mg", 0.581, 0.5195, 0.7093], ["Sc", 0.3758, 0.7359, 0.5668], ["Mg", 0.4709, 0.3613, 0.5294], ["Sc", 0.1727, 0.8277, 0.3021], ["O", 0.9694, 0.2553, 0.9325], ["O", 0.3336, 0.5354, 0.0529], ["O", 0.5076, 0.6697, 0.6601], ["Sc", 0.1685, 0.9485, 0.6866], ["O", 0.5403, 0.3546, 0.6869], ["O", 0.1266, 0.0041, 0.2778], ["O", 0.5903, 0.3875, 0.402], ["O", 0.6815, 0.8351, 0.6585], ["O", 0.1316, 0.6961, 0.9275], ["O", 0.7286, 0.2081, 0.4661], ["O", 0.6174, 0.0167, 0.0594], ["Mg", 0.6535, 0.7001, 0.5388], ["Mg", 0.3893, 0.6893, 0.105], ["Mg", 0.1729, 0.6019, 0.0685], ["Sc", 0.9669, 0.7829, 0.8908], ["O", 0.8646, 0.9271, 0.8267], ["O", 0.0176, 0.8652, 0.074], ["O", 0.7127, 0.0986, 0.712], ["O", 0.0826, 0.4588, 0.0369], ["O", 0.0487, 0.8911, 0.5591], ["O", 0.3525, 0.4559, 0.2859], ["O", 0.8198, 0.7475, 0.4887], ["Mg", 0.6324, 0.4853, 0.0187], ["Mg", 0.7337, 0.3848, 0.5049], ["O", 0.1177, 0.0904, 0.0289], ["Sc", 0.284, 0.081, 0.2113], ["Mg", 0.9978, 0.0272, 0.155], ["Sc", 0.0956, 0.2699, 0.0795], ["Sc", 0.6591, 0.7025, 0.2307], ["Sc", 0.2675, 0.7004, 0.8168], ["Sc", 0.6314, 0.9886, 0.5687], ["Sc", 0.9968, 0.3772, 0.4794], ["O", 0.3005, 0.5181, 0.8062], ["O", 0.5616, 0.905, 0.8614]]}, "structure_after_r2scan": {"lattice_angstrom": [[11.297, 0.066, -0.162], [0.066, 11.226, 0.021], [-0.162, 0.021, 11.18]], "sites_fractional": [["O", 0.4481, 0.2018, 0.1925], ["Mg", 0.579, 0.751, 0.7895], ["O", 0.517, 0.7952, 0.1623], ["O", 0.8924, 0.0327, 0.2976], ["Mg", 0.9173, 0.7532, 0.1722], ["O", 0.2467, 0.306, 0.9656], ["Mg", 0.2609, 0.561, 0.3754], ["Sc", 0.5625, 0.2006, 0.7717], ["O", 0.8287, 0.6143, 0.2404], ["Mg", 0.7546, 0.0087, 0.178], ["Sc", 0.1975, 0.8649, 0.0125], ["O", 0.2466, 0.0793, 0.7774], ["O", 0.5709, 0.5766, 0.8771], ["Sc", 0.7173, 0.0115, 0.8936], ["O", 0.6054, 0.5358, 0.1839], ["O", 0.6867, 0.199, 0.9215], ["O", 0.7724, 0.8444, 0.2314], ["O", 0.9519, 0.242, 0.1772], ["Sc", 0.3568, 0.368, 0.1122], ["Mg", 0.9682, 0.3089, 0.7643], ["O", 0.9946, 0.1333, 0.7204], ["O", 0.364, 0.784, 0.9508], ["O", 0.1245, 0.3498, 0.6799], ["O", 0.1972, 0.6794, 0.6467], ["O", 0.8608, 0.4067, 0.3755], ["Mg", 0.2779, 0.3248, 0.3549], ["Sc", 0.8905, 0.5529, 0.6718], ["Sc", 0.9216, 0.5106, 0.9862], ["Mg", 0.4947, 0.8689, 0.3406], ["Mg", 0.4115, 0.9922, 0.7753], ["O", 0.7846, 0.4201, 0.0504], ["Sc", 0.8435, 0.1489, 0.5976], ["O", 0.3583, 0.5172, 0.5234], ["Mg", 0.1545, 0.4278, 0.8687], ["Sc", 0.8247, 0.238, 0.0406], ["O", 0.2104, 0.0599, 0.544], ["O", 0.0071, 0.5598, 0.5378], ["Mg", 0.083, 0.7308, 0.5156], ["O", 0.5679, 0.0371, 0.3986], ["Sc", 0.2081, 0.5021, 0.6158], ["O", 0.2458, 0.7322, 0.1595], ["O", 0.2435, 0.7275, 0.4214], ["O", 0.4828, 0.0857, 0.6464], ["Sc", 0.5571, 0.1858, 0.0523], ["O", 0.9234, 0.7103, 0.7408], ["Sc", 0.9935, 0.0635, 0.8917], ["O", 0.7051, 0.2083, 0.2006], ["Mg", 0.2805, 0.1356, 0.9364], ["O", 0.72, 0.5371, 0.6109], ["Mg", 0.7695, 0.4561, 0.2253], ["Mg", 0.5138, 0.5218, 0.3327], ["O", 0.4659, 0.8786, 0.5192], ["O", 0.0131, 0.7588, 0.3391], ["O", 0.8717, 0.3481, 0.6237], ["O", 0.8054, 0.986, 0.5298], ["Sc", 0.3814, 0.0484, 0.4877], ["Mg", 0.0654, 0.0391, 0.4402], ["O", 0.57, 0.6902, 0.3822], ["O", 0.3964, 0.228, 0.4427], ["O", 0.8602, 0.0536, 0.0303], ["O", 0.1617, 0.4238, 0.4324], ["O", 0.3259, 0.9953, 0.0582], ["Mg", 0.4213, 0.4569, 0.8807], ["Sc", 0.5717, 0.2082, 0.3484], ["O", 0.3231, 0.8496, 0.713], ["O", 0.9726, 0.4777, 0.8201], ["O", 0.1011, 0.9118, 0.8561], ["Sc", 0.4839, 0.9109, 0.0239], ["Sc", 0.8581, 0.2054, 0.3265], ["O", 0.504, 0.3566, 0.0055], ["Mg", 0.9046, 0.6178, 0.395], ["Mg", 0.1609, 0.1818, 0.6623], ["Mg", 0.8588, 0.8808, 0.3879], ["O", 0.8886, 0.6791, 0.0096], ["O", 0.3461, 0.9598, 0.3221], ["O", 0.4582, 0.1251, 0.9001], ["Sc", 0.857, 0.851, 0.6459], ["O", 0.2235, 0.2601, 0.2059], ["O", 0.9849, 0.193, 0.4691], ["Mg", 0.5851, 0.519, 0.7124], ["Sc", 0.3711, 0.7373, 0.5673], ["Mg", 0.4548, 0.3671, 0.5412], ["Sc", 0.1742, 0.8317, 0.2876], ["O", 0.9645, 0.2568, 0.9312], ["O", 0.3394, 0.5326, 0.0275], ["O", 0.5072, 0.6645, 0.6554], ["Sc", 0.168, 0.9388, 0.6885], ["O", 0.5109, 0.3631, 0.7124], ["O", 0.1327, 0.0118, 0.2805], ["O", 0.5791, 0.3884, 0.422], ["O", 0.6797, 0.8302, 0.6626], ["O", 0.1378, 0.6946, 0.9264], ["O", 0.7319, 0.2123, 0.4613], ["O", 0.6235, 0.0127, 0.0635], ["Mg", 0.6557, 0.696, 0.5427], ["Mg", 0.4033, 0.6791, 0.0951], ["Mg", 0.1826, 0.5983, 0.067], ["Sc", 0.9713, 0.7825, 0.8957], ["O", 0.8662, 0.9284, 0.8311], ["O", 0.0416, 0.8598, 0.0998], ["O", 0.7066, 0.1009, 0.714], ["O", 0.0809, 0.4631, 0.0512], ["O", 0.0346, 0.894, 0.5634], ["O", 0.3565, 0.4656, 0.2711], ["O", 0.8247, 0.7382, 0.495], ["Mg", 0.6225, 0.4835, 0.0184], ["Mg", 0.7356, 0.3877, 0.5054], ["O", 0.1188, 0.0959, 0.0305], ["Sc", 0.2867, 0.0844, 0.2089], ["Mg", 0.0043, 0.0302, 0.1577], ["Sc", 0.0941, 0.2751, 0.0778], ["Sc", 0.6662, 0.7033, 0.233], ["Sc", 0.2729, 0.692, 0.8162], ["Sc", 0.6242, 0.985, 0.5764], ["Sc", 0.0036, 0.3717, 0.4915], ["O", 0.2822, 0.5117, 0.7872], ["O", 0.5637, 0.9062, 0.8617]]}, "run_times": ["r²SCAN and HSE06 on the channel's crystal in our DFT code (4 atoms): 11 s on 16 vCPUs (Intel Xeon).", "melt, quench and vibrations of the glass with PET-MAD, 6 runs (117 atoms): 1,901 to 2,045 s each on 4 vCPUs (AMD EPYC).", "r²SCAN relaxation of the glass in our DFT code, 6 runs (117 atoms): 92 to 457 s each on 16 vCPUs (AMD EPYC, Intel Xeon).", "levels of the glass in our DFT code, once with HSE06 and twice with dielectric-dependent PBE0, 6 runs (117 atoms): 309 to 605 s each on 16 vCPUs (AMD EPYC, Intel Xeon).", "melt and quench of the insulator on the channel with PET-MAD, 10 runs (303 atoms): 755 to 2,716 s each on 16 vCPUs (AMD EPYC, Intel Xeon).", "r²SCAN relaxation of the stack in our DFT code, 10 runs (393 atoms): 324 to 659 s each on 16 vCPUs (AMD EPYC, Intel Xeon)."]}